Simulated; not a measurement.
{"film": "amorphous In–Ga oxide (In:Ga = 1:5)", "defect": "one added H", "method": "Plane-wave PAW DFT in VASP 6.6.1, with the potentials In_d, Ga_d_GW, Zn, O and H, at 450 eV, in a periodic amorphous cell of about 72 metal atoms, made self-consistent at the one k-point (¼, ¼, ¼). Each run begins with a rough one in PBEsol, which in a charged cell gives a BRMIX warning, as it starts from neutral atoms. Every run is a single point at a structure that r²SCAN relaxed in our DFT code, in a cell that a learned potential had quenched. A defect's structure is a minimum from a search about one site. It needn't be the lowest there, nor its charge the stable one. The cell has one defect for about 100 O, and a uniform background cancels any charge. Its O are matched to the perfect film's by the least movement, which also names any vacant site, and a distance from the defect is from the nearest of that site and its H. r²SCAN and LAK are meta-GGAs, and HSE06 is a screened hybrid. A quadrupole coupling, as NMR sees it, is C_Q = eQV_zz/h, where V_zz is the largest principal value in size of the electric field gradient at the nucleus, with the atoms at rest and no spin. η is that tensor's asymmetry, from 0 to 1, and near 1 the sign of C_Q means little. Q is 2.85783 for ²H, −25.58 for ¹⁷O, 772 for ¹¹⁵In, 107 for ⁷¹Ga and 122 for ⁶⁷Zn, in mb (Pyykkö, Mol. Phys. 116, 1328, 2018), the last good to 8%. The cores are frozen, so their polarisation is left out. The atoms described are any H, any hydroxyl's O, the nearest metal to any H on metal and, where electrons are trapped, the nearby metal or pair of metals whose spheres gain most s electrons in r²SCAN. Beside an H, those must also match the metals that hold the electrons in our DFT code. If that leaves no O or no metal, the most changed one is added, which is that within 4 Å whose 1s level the defect moves most, up or down. In, Ga and Zn count as bonded to O within 2.65, 2.35 and 2.5 Å, and to H within 2.45, 2.2 and 2.25, and H to O within 1.3.", "film's_making": "The film is modelled by 8 cubic, periodic and stoichiometric cells of 180 atoms, with no surface and no hydrogen of their own. A learned potential cooled each from a melt, at 10 K/ps from 1,900 to 700 K, at no pressure. r²SCAN relaxed the cells to zero pressure, though a cube keeps a shear stress of about 1 GPa, and aged them: it put a vacancy (neutral, and +2) or a proton at each O, or a hydride beside each metal atom, relaxed, undid that and relaxed again, and kept any form that was over 0.04 eV lower with no O–O or metal–metal bond. A wider search can still find lower ones. A sputtered or ALD film isn't made so, and its structure may differ.", "known_errors": "Against PySCF's r²SCAN with all electrons in 11 small molecules, the gradients at In, Ga and Zn were on average 10 to 12% too small with the usual potentials, and 2 to 4% with semicore ones, which free the next s and p shells. With either they were about 4% too small at O, and 3% too large at H. In four cells of amorphous InGaZnO₄, semicore potentials raised In's by 10%, Ga's by 9% and Zn's by 4%. No value here is corrected for that. In five defects' cells with the usual potentials, a cutoff of 600 eV or four k-points moved an element's in r²SCAN by under 1% on average. No larger cell was tried, and no second code has repeated a film.", "lab_check": "Against seven measured couplings of Zn, Ga and O in crystalline oxides and hydroxides, r²SCAN's median miss was 20%, which misses our bar of 15%, LAK's 20% and HSE06's 18%. r²SCAN's were 20 to 26% too small at three Ga, 43% at the one Zn, and up to 17% too large at three O. With semicore potentials, which we tried afterwards, its median miss was 18%. We found none at In or H, or in a film.", "series": "Quadrupole couplings: added H atoms in amorphous In–Ga oxide (In:Ga = 1:5)", "cell": {"name": "cell 1, site 114", "atoms_with_no_defect": "In12 Ga60 O108", "side_Å": 12.97, "film's_density_g/cm³": 5.5}, "charge": "−1", "hydrogen_is": "H on metal", "atoms_within_4_Å_of_the_defect_or_described_below,_by_their_numbers_in_this_cell,_xyz_in_Å": "H 180: 0.00 0.00 0.00; Ga 36: -0.71 0.48 -1.26; O 132: 1.53 0.60 1.72; O 173: -2.15 -0.62 1.41; O 86: 1.32 -1.82 -1.42; O 121: -0.65 2.47 0.81; O 114: -2.43 1.14 -0.79; O 131: 0.52 1.22 -2.47; O 147: -1.26 -0.95 -2.35; Ga 38: -2.24 1.33 1.11; Ga 67: 0.37 1.98 2.39; In 10: 2.00 -0.31 -2.67; Ga 33: 3.11 0.95 0.80; O 168: 3.16 0.61 -0.96; Ga 22: 1.89 -1.01 2.62; Ga 35: -1.35 -0.61 3.06; O 148: -1.30 1.21 2.91; Ga 39: -2.63 -2.13 0.52; In 2: -0.41 -2.80 -1.97; O 159: -1.30 -3.24 -0.08; O 156: 0.27 -1.38 3.41; O 77: 2.05 -2.62 1.68", "about_this_form": ["This form came from a search for H on metal, which usually isn't the lowest at this charge: in r²SCAN a hydroxyl beside a metal–metal bond is often lower."], "nuclei": [{"nucleus": "²H of atom 180", "is": "an H on metal", "neighbours_(and_how_many_O_each_metal_has)": "Ga at 1.53 Å (3 O); nearest O at 2.38 and 2.65 Å", "C_Q_MHz": {"r²SCAN": 0.082, "LAK": 0.085, "HSE06": 0.082}, "η": {"r²SCAN": 0.04, "LAK": 0.05, "HSE06": 0.04}}, {"nucleus": "¹⁷O of atom 131", "is": "the most changed O within 4 Å", "neighbours_(and_how_many_O_each_metal_has)": "Ga at 1.84 Å (4 O), Ga at 1.88 Å (3 O), In at 2.14 Å (5 O)", "from_the_defect_Å": 2.81, "in_the_perfect_film": "Ga at 1.79 Å (4 O), Ga at 1.85 Å (4 O), In at 2.15 Å (5 O)", "moved_from_there_Å": 0.09, "in_the_perfect_film_in_r²SCAN": {"C_Q_MHz": 5.44, "η": 0.33}, "C_Q_MHz": {"r²SCAN": 5.22, "LAK": 4.85, "HSE06": 5.44}, "η": {"r²SCAN": 0.41, "LAK": 0.41, "HSE06": 0.41}}, {"nucleus": "⁷¹Ga of atom 36", "is": "the nearest metal to an H on metal", "neighbours": "O at 1.88, 1.88 and 1.90 Å; H at 1.53 Å; nearest metal Ga at 2.93 Å", "from_the_defect_Å": 1.53, "in_the_perfect_film": "O at 1.79, 1.84, 1.85 and 1.90 Å; nearest metal Ga at 2.73 Å", "moved_from_there_Å": 1.0, "in_the_perfect_film_in_r²SCAN": {"C_Q_MHz": -22.8, "η": 0.4}, "C_Q_MHz": {"r²SCAN": -27.2, "LAK": -27.2, "HSE06": -27.9}, "η": {"r²SCAN": 0.64, "LAK": 0.64, "HSE06": 0.65}}], "other_atoms_within_4_Å": {"columns": "the atom (and its neighbours), its distance from the defect in Å, C_Q in MHz in the perfect film in r²SCAN, the same here in r²SCAN, LAK and HSE06, and η here in r²SCAN", "rows": ["O 132 (Ga3) 2.38 5.51 6.11 5.81 6.29 0.23", "O 173 (Ga3) 2.65 5.42 5.56 5.14 5.75 0.15", "O 86 (In3) 2.66 5.73 6.41 6.06 6.62 0.44", "O 121 (Ga3) 2.68 4.92 5.12 4.81 5.30 0.61", "O 114 (Ga3) 2.80 5.36 5.12 4.83 5.30 0.10", "O 147 (InGa2) 2.83 5.60 4.74 4.40 4.93 0.33", "Ga 38 (5 O) 2.83 15.4 13.6 13.7 14.1 0.21", "Ga 67 (5 O) 3.13 13.7 13.2 13.1 13.7 0.36", "In 10 (5 O) 3.35 -302 -306 -304 -324 0.49", "Ga 33 (4 O) 3.35 -16.0 -18.2 -18.2 -19.1 0.59", "O 168 (InGa2) 3.36 5.59 5.61 5.22 5.82 0.72", "Ga 22 (4 O) 3.39 -3.6 4.5 4.6 4.6 0.88", "Ga 35 (4 O) 3.40 -20.0 -19.8 -19.6 -20.6 0.71", "O 148 (Ga3) 3.41 3.70 3.67 3.45 3.77 0.64", "Ga 39 (4 O) 3.42 -15.0 -15.3 -15.1 -15.7 0.81", "In 2 (6 O) 3.45 -253 -214 -214 -226 0.17", "O 159 (In2Ga) 3.49 3.19 3.33 3.06 3.46 0.73", "O 156 (Ga3) 3.69 5.55 5.59 5.19 5.81 0.25", "O 77 (InGa2) 3.73 6.27 6.33 5.88 6.55 0.19"]}, "run_times": ["r²SCAN ground state, with core levels and field gradients, in VASP, 2 runs (180 to 181 atoms): 590 to 906 s each on 16 vCPUs (AMD EPYC, Intel Xeon).", "LAK ground state, with core levels and field gradients, in VASP (181 atoms): 786 s on 16 vCPUs (Intel Xeon).", "HSE06 ground state, with core levels and field gradients, in VASP (181 atoms): 4,369 s on 16 vCPUs (AMD EPYC)."]}